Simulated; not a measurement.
{"material": "amorphous Ga₂Ge₂O₇ on monolayer WSe₂", "family": "amorphous insulators on monolayer channels", "design": {"channel": "WSe2", "host": "Ga", "guest": "Ge", "share": 0.5, "nitrogen": 0}, "what": "one cell of amorphous Ga₂Ge₂O₇", "formula": "Ga22Ge22O77", "method": "Quenched from the melt with the learned potential PET-MAD, which also gave the vibrations, and relaxed with its cell in r²SCAN (our DFT code). The gap with vibrations is from one snapshot, so its difference from the gap at rest is noisy. A gap is at Γ. It passes over one filled level for every 20 anions, and up to as many empty ones that are spread over fewer than ten atoms. The optical permittivity is from r²SCAN in VASP.", "check_against_measurements": {"summary": "This method failed its check, against 20 barriers for holes by photoemission on MoS₂ and WS₂ of one or more layers. A change of insulator was 1.31 eV off (root mean square), where 0.5 was allowed and predicting no change gives 1.28. The values were 1.0 eV off, and the worst, one each of TiO₂ and ZnO, 2.5 eV. Three changes of channel on silica were 0.95 eV off, against 0.57. Six conduction edges by internal photoemission were from 0.4 eV too low to 1.4 eV too high. These figures are from before hydrogen was tethered to the anions in the melt. The channel's gap, which the barrier for electrons subtracts, is unchecked, as are the density, the permittivity and the bonds.", "properties": {}}, "caveats": ["By our own rule, a cell is partly crystallised if its cations' strongest Bragg peak is over half a perfect crystal's. Glassy ones have 0.15 to 0.4 of it, and some lie between.", "The hybrid's gaps of these glasses can miss those of real films by about 2 eV either way. Silica's is 9.9 eV against a measured 8.9 (Afanas'ev and Stesmans, 2000)."], "quench_ps": 15.3, "partly_crystallised": false, "density_g_cm3": 4.001, "optical_permittivity_zz": 2.779, "gap_ev": {"r2scan": 2.888, "hse06": 4.064, "dielectric_dependent_pbe0": 5.952, "dielectric_dependent_pbe0_with_vibrations": 5.544}, "cations": {"Ga": {"anions_around": 4.409, "median_bond_angstrom": 1.886}, "Ge": {"anions_around": 4.045, "median_bond_angstrom": 1.755}}, "largest_force_left_ev_angstrom": 0.04, "structure_from_learned_potential": {"lattice_angstrom": [[12.21, 0.0, 0.0], [0.0, 12.21, 0.0], [0.0, 0.0, 12.21]], "sites_fractional": [["Ga", 0.7935, 0.6485, 0.6233], ["Ge", 0.0096, 0.2145, 0.2967], ["O", 0.7313, 0.6788, 0.0844], ["Ga", 0.7651, 0.0918, 0.7685], ["O", 0.4306, 0.3801, 0.5752], ["O", 0.9499, 0.6114, 0.1199], ["O", 0.0003, 0.3499, 0.3303], ["Ge", 0.8268, 0.5721, 0.0624], ["Ge", 0.4817, 0.062, 0.4255], ["O", 0.562, 0.0614, 0.0761], ["Ge", 0.5515, 0.4156, 0.5023], ["O", 0.7583, 0.1969, 0.6629], ["Ga", 0.6152, 0.7671, 0.0309], ["O", 0.4123, 0.1968, 0.456], ["O", 0.3281, 0.5737, 0.5582], ["O", 0.798, 0.7252, 0.7566], ["Ga", 0.8825, 0.5008, 0.7977], ["O", 0.5049, 0.183, 0.684], ["O", 0.972, 0.9648, 0.23], ["Ge", 0.194, 0.8594, 0.9396], ["O", 0.6356, 0.6513, 0.3035], ["O", 0.2027, 0.3192, 0.1057], ["O", 0.1444, 0.9954, 0.5279], ["O", 0.782, 0.5085, 0.6816], ["O", 0.9308, 0.3817, 0.5485], ["Ge", 0.1453, 0.0942, 0.6307], ["O", 0.7994, 0.0423, 0.054], ["O", 0.4123, 0.4079, 0.0619], ["Ga", 0.9133, 0.2495, 0.8802], ["O", 0.1463, 0.1686, 0.2573], ["O", 0.7911, 0.4502, 0.1308], ["Ga", 0.9573, 0.7488, 0.7974], ["Ga", 0.6936, 0.1434, 0.0238], ["O", 0.9853, 0.8543, 0.4422], ["O", 0.8342, 0.5498, 0.9254], ["Ga", 0.6314, 0.187, 0.5858], ["O", 0.0392, 0.2947, 0.9408], ["O", 0.6491, 0.136, 0.8682], ["Ge", 0.86, 0.0497, 0.1858], ["Ge", 0.4016, 0.3075, 0.3574], ["O", 0.3096, 0.7729, 0.1972], ["O", 0.0796, 0.835, 0.8595], ["O", 0.7268, 0.9564, 0.7256], ["Ga", 0.294, 0.5951, 0.8739], ["O", 0.8578, 0.7618, 0.2741], ["Ga", 0.9902, 0.9656, 0.8046], ["O", 0.3817, 0.9955, 0.4961], ["Ge", 0.4251, 0.0421, 0.0308], ["O", 0.4956, 0.3262, 0.8548], ["O", 0.2859, 0.1159, 0.6735], ["O", 0.1033, 0.4109, 0.7478], ["O", 0.4331, 0.5478, 0.8755], ["O", 0.4947, 0.02, 0.2922], ["Ge", 0.9615, 0.6677, 0.2536], ["O", 0.2798, 0.7376, 0.9631], ["Ga", 0.2593, 0.0948, 0.8299], ["O", 0.6584, 0.3358, 0.5597], ["O", 0.2477, 0.2416, 0.8573], ["O", 0.6361, 0.8496, 0.1614], ["Ga", 0.0731, 0.3453, 0.6069], ["Ga", 0.1026, 0.8893, 0.1978], ["Ga", 0.7206, 0.7436, 0.2289], ["Ge", 0.7494, 0.8492, 0.816], ["O", 0.2429, 0.3143, 0.5923], ["Ge", 0.1493, 0.3435, 0.8663], ["Ga", 0.0337, 0.987, 0.3947], ["O", 0.2188, 0.605, 0.3702], ["O", 0.2209, 0.4591, 0.9332], ["O", 0.1674, 0.9447, 0.3245], ["O", 0.9819, 0.1236, 0.4038], ["O", 0.6278, 0.4592, 0.9791], ["O", 0.428, 0.901, 0.0423], ["O", 0.8816, 0.3507, 0.7707], ["O", 0.243, 0.5603, 0.1279], ["O", 0.9868, 0.5769, 0.3563], ["O", 0.7929, 0.2694, 0.9695], ["O", 0.6405, 0.8328, 0.9025], ["O", 0.6069, 0.0828, 0.4886], ["O", 0.1358, 0.7089, 0.576], ["O", 0.2801, 0.9583, 0.8848], ["Ge", 0.3776, 0.7703, 0.0748], ["O", 0.3058, 0.1013, 0.0849], ["Ge", 0.491, 0.4397, 0.9456], ["Ge", 0.5205, 0.1907, 0.8292], ["Ge", 0.6847, 0.6027, 0.4259], ["O", 0.9969, 0.6036, 0.7798], ["O", 0.4242, 0.1035, 0.8934], ["Ge", 0.7123, 0.3641, 0.05], ["Ge", 0.0056, 0.7789, 0.5573], ["O", 0.5308, 0.3672, 0.3666], ["O", 0.6355, 0.2588, 0.1035], ["O", 0.0869, 0.7397, 0.2273], ["O", 0.3165, 0.7944, 0.4655], ["O", 0.918, 0.1823, 0.1894], ["O", 0.745, 0.0316, 0.2692], ["O", 0.9024, 0.1012, 0.8298], ["O", 0.2956, 0.3964, 0.389], ["O", 0.4902, 0.6894, 0.0526], ["Ga", 0.9209, 0.4526, 0.4075], ["Ga", 0.615, 0.9925, 0.2083], ["O", 0.9359, 0.6576, 0.5781], ["O", 0.7745, 0.4903, 0.4217], ["Ge", 0.2805, 0.441, 0.5276], ["O", 0.0527, 0.1983, 0.6177], ["Ga", 0.1161, 0.5749, 0.6808], ["O", 0.3783, 0.2398, 0.2367], ["Ga", 0.8047, 0.3584, 0.6313], ["Ga", 0.3703, 0.2307, 0.6067], ["Ge", 0.251, 0.6744, 0.4884], ["Ga", 0.2616, 0.9284, 0.4436], ["O", 0.1335, 0.4813, 0.555], ["O", 0.1511, 0.9129, 0.0628], ["O", 0.5724, 0.5526, 0.5046], ["O", 0.72, 0.7096, 0.5134], ["O", 0.1141, 0.0443, 0.7656], ["Ga", 0.2203, 0.6592, 0.2361], ["O", 0.9784, 0.8545, 0.6809], ["O", 0.8832, 0.8709, 0.8746], ["Ge", 0.2546, 0.2038, 0.1732], ["Ge", 0.2724, 0.4371, 0.0714], ["O", 0.2224, 0.6386, 0.7599]]}, "structure_after_r2scan": {"lattice_angstrom": [[11.942, 0.444, 0.078], [0.444, 12.133, -0.177], [0.078, -0.177, 12.52]], "sites_fractional": [["Ga", 0.7738, 0.6569, 0.6265], ["Ge", 0.0075, 0.218, 0.2981], ["O", 0.7373, 0.6782, 0.0876], ["Ga", 0.7688, 0.0935, 0.7679], ["O", 0.4315, 0.3686, 0.5692], ["O", 0.9592, 0.5987, 0.1324], ["O", 0.9958, 0.3559, 0.3293], ["Ge", 0.8402, 0.5682, 0.0633], ["Ge", 0.4915, 0.0517, 0.4263], ["O", 0.5609, 0.0653, 0.0693], ["Ge", 0.5491, 0.4045, 0.4918], ["O", 0.7646, 0.1948, 0.6639], ["Ga", 0.618, 0.7736, 0.0343], ["O", 0.3987, 0.1795, 0.4564], ["O", 0.317, 0.5642, 0.5653], ["O", 0.785, 0.7319, 0.7586], ["Ga", 0.8804, 0.5066, 0.7937], ["O", 0.5116, 0.1764, 0.6825], ["O", 0.9766, 0.9668, 0.2404], ["Ge", 0.1919, 0.8695, 0.9463], ["O", 0.6292, 0.6635, 0.3081], ["O", 0.1979, 0.3319, 0.1124], ["O", 0.1526, 0.9975, 0.5255], ["O", 0.775, 0.5162, 0.6839], ["O", 0.9295, 0.3841, 0.55], ["Ge", 0.1509, 0.0904, 0.6328], ["O", 0.8092, 0.04, 0.0579], ["O", 0.4154, 0.3928, 0.0492], ["Ga", 0.9186, 0.251, 0.8716], ["O", 0.1465, 0.168, 0.2501], ["O", 0.7978, 0.4481, 0.122], ["Ga", 0.9486, 0.7538, 0.795], ["Ga", 0.6973, 0.1419, 0.0223], ["O", 0.9782, 0.8706, 0.4525], ["O", 0.8652, 0.5556, 0.929], ["Ga", 0.6407, 0.1846, 0.5842], ["O", 0.0443, 0.2936, 0.9319], ["O", 0.6541, 0.1392, 0.8712], ["Ge", 0.8623, 0.0531, 0.1892], ["Ge", 0.3979, 0.288, 0.3593], ["O", 0.3036, 0.7778, 0.1931], ["O", 0.0815, 0.8424, 0.8633], ["O", 0.7145, 0.9638, 0.7299], ["Ga", 0.2866, 0.5994, 0.8782], ["O", 0.8544, 0.7645, 0.2786], ["Ga", 0.9974, 0.9645, 0.8027], ["O", 0.4058, 0.9688, 0.4902], ["Ge", 0.4251, 0.0396, 0.0197], ["O", 0.4947, 0.327, 0.8434], ["O", 0.2952, 0.1051, 0.6707], ["O", 0.0999, 0.416, 0.749], ["O", 0.4305, 0.5501, 0.8813], ["O", 0.4953, 0.0286, 0.291], ["Ge", 0.965, 0.6661, 0.2598], ["O", 0.2816, 0.7429, 0.9646], ["Ga", 0.2657, 0.0909, 0.824], ["O", 0.6627, 0.3349, 0.558], ["O", 0.2573, 0.2417, 0.845], ["O", 0.636, 0.8546, 0.1624], ["Ga", 0.0718, 0.3451, 0.6123], ["Ga", 0.1134, 0.8855, 0.2041], ["Ga", 0.7176, 0.7436, 0.231], ["Ge", 0.7375, 0.8598, 0.821], ["O", 0.2427, 0.309, 0.5983], ["Ge", 0.1521, 0.3468, 0.8614], ["Ga", 0.0376, 0.9912, 0.3981], ["O", 0.2369, 0.6036, 0.3655], ["O", 0.2169, 0.4604, 0.9329], ["O", 0.1758, 0.936, 0.3307], ["O", 0.9893, 0.1344, 0.4073], ["O", 0.633, 0.4548, 0.9694], ["O", 0.4309, 0.9007, 0.0505], ["O", 0.878, 0.3535, 0.7688], ["O", 0.2576, 0.5669, 0.1195], ["O", 0.9914, 0.5808, 0.3641], ["O", 0.8007, 0.2626, 0.9665], ["O", 0.6325, 0.8476, 0.9132], ["O", 0.616, 0.0826, 0.4858], ["O", 0.1235, 0.7015, 0.5714], ["O", 0.282, 0.9652, 0.9002], ["Ge", 0.3791, 0.7707, 0.0746], ["O", 0.3038, 0.113, 0.0703], ["Ge", 0.4938, 0.4361, 0.9403], ["Ge", 0.5208, 0.1873, 0.8254], ["Ge", 0.6637, 0.6076, 0.4291], ["O", 0.9868, 0.61, 0.7593], ["O", 0.4306, 0.0952, 0.8838], ["Ge", 0.7181, 0.3625, 0.0467], ["Ge", 0.9922, 0.7845, 0.5565], ["O", 0.5337, 0.3309, 0.3695], ["O", 0.64, 0.2641, 0.1016], ["O", 0.0886, 0.7373, 0.2326], ["O", 0.3168, 0.7843, 0.4845], ["O", 0.9128, 0.1859, 0.1971], ["O", 0.7407, 0.042, 0.265], ["O", 0.9083, 0.0998, 0.8261], ["O", 0.2893, 0.3854, 0.3947], ["O", 0.5002, 0.688, 0.0553], ["Ga", 0.9221, 0.4621, 0.4157], ["Ga", 0.6143, 0.0021, 0.2009], ["O", 0.9073, 0.6773, 0.5621], ["O", 0.77, 0.4998, 0.4281], ["Ge", 0.2789, 0.4305, 0.5306], ["O", 0.0527, 0.1999, 0.6317], ["Ga", 0.1198, 0.5758, 0.6779], ["O", 0.377, 0.2354, 0.2336], ["Ga", 0.8028, 0.363, 0.6328], ["Ga", 0.3737, 0.2193, 0.6077], ["Ge", 0.2487, 0.6679, 0.4887], ["Ga", 0.2743, 0.921, 0.4456], ["O", 0.1269, 0.4774, 0.5565], ["O", 0.1423, 0.9183, 0.069], ["O", 0.5428, 0.5421, 0.4713], ["O", 0.6713, 0.7045, 0.5332], ["O", 0.1248, 0.0367, 0.7614], ["Ga", 0.2301, 0.6573, 0.2358], ["O", 0.9764, 0.8564, 0.6851], ["O", 0.8756, 0.8759, 0.8728], ["Ge", 0.2522, 0.2092, 0.1692], ["Ge", 0.2736, 0.4363, 0.0656], ["O", 0.2131, 0.6405, 0.7664]]}, "run_times": ["r²SCAN and HSE06 on the channel in our DFT code, 2 runs (3 to 12 atoms): 24 to 45 s each on 16 vCPUs (AMD EPYC, Intel Xeon).", "melt, quench and vibrations of the glass with PET-MAD, 6 runs (121 atoms): 2,580 to 3,208 s each on 4 vCPUs (AMD EPYC).", "r²SCAN relaxation of the glass in our DFT code, 6 runs (121 atoms): 182 to 1,149 s each on 16 vCPUs (AMD EPYC, Intel Xeon).", "levels of the glass in our DFT code, once with HSE06 and twice with dielectric-dependent PBE0, 6 runs (121 atoms): 630 to 1,525 s each on 16 vCPUs (AMD EPYC, Intel Xeon).", "melt and quench of the film with PET-MAD, 16 runs (155 atoms): 2,557 to 3,363 s each on 4 vCPUs (AMD EPYC).", "relaxation of the sheet on the film with PET-MAD and D3, 16 runs (191 atoms): 334 to 988 s each on 4 vCPUs (AMD EPYC).", "r²SCAN+rVV10 relaxation of the stack in our DFT code, 16 runs (191 atoms): 135 to 217 s each on 16 vCPUs (AMD EPYC, Intel Xeon)."]}